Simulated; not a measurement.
{"formula": "WF6", "space_group": "Pnma", "property": "effective masses", "method": {"name": "r²SCAN+rVV10 without spin–orbit coupling or phonons, as the bare bands' conductivity masses, averaged over each edge's carriers at 300 K", "program": "The DFT code and BoltzTraP2 26.3.1"}, "notes": ["A carrier's mass is the harmonic mean over directions.", "The distance to the next band is the least at one k-point, among the states within 0.1 eV of the edge.", "A density-of-states mass gives the effective density of states at 300 K, and can lie under the conductivity mass where a band isn't parabolic.", "Spin–orbit coupling on its heavy atoms can change the masses markedly.", "The remaining notes are on the crystal's structure and ground state.", "In a crystal of molecules, the gap in r²SCAN+rVV10 was typically 35 to 45% narrower than by G₀W₀ in our tests.", "With spin–orbit coupling a gap in r²SCAN+rVV10 is usually too narrow, so it needn't be nearer the real one than the gap without."], "values": {"electron_mass_mₑ": 19, "electron_masses_by_direction_mₑ": {"along b": 16, "along c": 20, "along a": 24}, "electron_density_of_states_mass_mₑ": 16, "effective_density_of_conduction_states_at_300_K_per_cm3": 1.6e+21, "conduction_bottom_at": "Γ", "distance_to_the_next_conduction_band_eV": 0.0, "hole_mass_mₑ": 13, "hole_masses_by_direction_mₑ": {"along b": 7.8, "along c": 19, "along a": 23}, "hole_density_of_states_mass_mₑ": 13, "effective_density_of_valence_states_at_300_K_per_cm3": 1.2e+21, "valence_top_at": "Γ", "distance_to_the_next_valence_band_eV": 0.0}, "structure": {"cell": {"a": 9.209, "b": 8.42, "c": 4.88}, "sites": [["W", "4c", 0.127, 0.25, 0.0842], ["F", "4c", 0.0096, 0.25, 0.7797], ["F", "4c", 0.2439, 0.25, 0.3903], ["F", "8d", 0.0125, 0.096, 0.2414], ["F", "8d", 0.2413, 0.0956, 0.9289]], "relaxed_in": "r²SCAN+rVV10", "starting_structure": "a measured one from the Crystallography Open Database"}, "ground_state": {"method": "r²SCAN+rVV10", "program": "dft", "energy_above_hull_meV_per_atom": 0, "magnetic_order": "none"}, "notes_on_the_results": {"notes": ["The remaining notes are on the crystal's structure and ground state.", "Its volume ends 6% smaller than in the measured structure from which it began. The calculation leaves out thermal and zero-point expansion."], "on_the_method": {"known_error": "We have no test on crystals of molecules or on bands as narrow as its electrons' and holes', whose masses depend strongly on the functional, and whose real carriers often hop as small polarons."}}, "run_times": {"this_property": ["r²SCAN+rVV10 single point with band energies, 5 runs (28 atoms, 24 k-points): from 10 s (bands at 42 k-points) to 57 s (bands at 320 k-points) on 16 vCPUs (Intel Xeon), summing to 2.4 min.", "r²SCAN+rVV10 single point with band energies (28 atoms, 24 k-points, bands at 2 k-points): 19 s on 4 vCPUs (Intel Xeon).", "BoltzTraP2, band interpolation and Boltzmann transport (28 atoms, 30 bands, 220 irreducible k-points): 7 s on 4 vCPUs (AMD EPYC).", "Together these used 40 vCPU-minutes."]}}